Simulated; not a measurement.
{"series": "Guests put into the same voids of amorphous Ru₃₇Ta₃₇N₂₆, in which only the guest changes", "guest": "Ir", "host": "amorphous Ru₃₇Ta₃₇N₂₆", "what": "One extra Ir atom, put in turn into each cell's roomiest void and the roomiest that lies 4.5 Å or more from that, and the lowest way that was found out of the place in which it comes to rest. That can be the site of a host atom, which it has pushed away. These are single hops, often uphill or with neighbours moving too, and not a path across the film.", "method": "Plane-wave PAW DFT in our DFT code, in neutral cells at the host's own lattice, with a Gaussian smearing of 0.1 eV and no vibrational terms. r²SCAN relaxed the atoms to about 0.025 eV/Å, and ran climbing-image elastic bands to 0.06, at the one k-point (¼, ¼, ¼) and without the program's default test that a top has only one unstable direction. Its energies are single points with a search for lower electronic states, on a shifted 2×2×2 mesh, with a smooth cutoff centred on 570 eV, and are extrapolated to no smearing. PBEsol and RPBE have the same structures, scaled to the host's volume in that functional, with no relaxation or search of their own, so a very low barrier can come out negative. They start from r²SCAN's state, or for a foreign guest from V to Ni afresh, with a moment on it.", "search": "The learned potential PET-MAD-S 1.6 let the guest fall, up to six times, to any lower state that it found within 2 Å or behind a barrier under 0.3 eV. It then pulled it in up to 16 directions until it rested in a well 2 Å or more away, and relaxed up to six of those paths. r²SCAN ran up to four of the lowest. From r²SCAN's start, another learned potential then made bands to up to 32 points around the guest, and r²SCAN ran up to three of the lowest. Where r²SCAN met a lower start, both searches proposed again from there, for up to six rounds in all. r²SCAN's lowest band from the last start that moves the guest 1.8 Å or more is given, with any that ends in a well preferred. In 1 of the voids a like guest's result pointed to a much lower path or site, so its path, or its whole structure with this guest in its place, was tried too, with more rounds from any lower start. ", "definitions": "The solution energy is the cell's with the guest, less the host's and that of an atom of the guest's element. Where the host relaxed to a lower state once the guest was taken out, that state is the reference (host_settled_by_eV). The barrier is the path's top over its start, and the top over the element is the sum of those two. Any settling of the glass along the path counts in its top and end. Where the guest's resting place includes the chief moves of a still lower state, which the same cell reached once a guest was taken out in another run, that one is the reference (host_settled_in_another_run_by_eV). An element's reference is its crystal, relaxed in each functional: face-centred cubic Ir. A rate is (kT/h) exp(−barrier/kT), with that prefactor assumed, for a guest that is already at the start. It ignores the hop back, and so is no rate of diffusion. Neighbours lie within 0.45 Å of the sum of the two covalent radii. Charges and volumes are Bader's, and are null where the program warned of unstable basins at or beside the guest, and for Be, whose charges proved erratic. Moments are Hirshfeld's, and in a host that is otherwise no magnet a small one on the cell alone may be an artefact. atoms_near lists those within 3.6 Å of the guest, by their x, y and z from it in Å. band is at the one k-point, and gives each image's distance of the guest from its start in Å, and its energy in eV. Of the other bands, an unfinished one was usually stopped as too high, so its top is no saddle, and one to no well ends under 0.05 eV below its top. band's_warnings are the program's own codes. estimated_change_at_a_relaxed_volume_eV comes from the pressures and the bulk modulus, and isn't included in any value.", "lab_check": "This missed its check. It rests on three loose measurements of Cu's activation energy, with a mark of 25% on average. The last probably includes the energy of solution, and our mean top over the element is 58% under it. We found no value that we could use for amorphous Ta–N, Ta–Si–N, Ti–Si–N, W–N or a carbide. In 32 scored cases in metallic glasses the same barrier was on average 53% off, and too low in all. So these single hops' barriers and rates shouldn't be taken for those of long-range diffusion. No solution energy was checked.", "known_errors": "Sites differ, so in nitrides and carbides a case's mean solution energy has a standard error of about 0.24 eV (34% of its typical size), and its mean barrier one of 0.23 eV (18%). In other hosts those are 0.16 eV (26%) and 0.18 eV (16%). A missed path leaves a barrier too high, and a missed site leaves a solution energy too high and usually its barrier too low. A settling of the glass that no run exposed counts as binding, and leaves a solution energy too low. The later rounds of the search lowered the first round's top by over 0.1 eV in 161 of 791 voids. In 5% of hops the motion across the top is chiefly the host's, so the barrier of the guest's own step may differ. In 15 cases, a search twice as hard from another seed moved 90 solution energies by a mean of 0.24 eV (31% of their mean size): 22 down and 14 up by over 0.1 eV, and at worst by 2.0. It moved 88 barriers by a mean of 0.29 eV (22% of their mean size): 22 down and 24 up by over 0.1 eV, and at worst by 2.5. It moved those 15 cases' mean barriers by a mean of 0.16 eV (12% of their mean size). Going from the one k-point to the mesh moved 1309 barriers of voids and vacancies by a mean of 0.05 eV (5% of their mean size), and a 3×3×3 mesh then moved 16 voids' barriers by a mean of 0.02 eV (1% of their mean size). VASP's r²SCAN, on the same structures, differed from 23 barriers by a mean of 0.005 eV (0.5% of their mean size). The test of a top's order left 13 voids' barriers unchanged, 12 of them in metallic glasses. Three more, in trial cells of nitrides, gave no comparison, as the repeat found a lower start. No larger cell was tried.", "the_host": {"cells": "3 periodic cells with no surface, chosen from four or five for a low energy and no strong Bragg peak, though so small a cell can be partly ordered or demixed. Learned potentials quenched them from the melt (NEP89, under 1 GPa, at about 40 and 100 K/ps), with springs to keep hot anions from pairing. The learned PET-MAD-S 1.6 annealed each briefly and kept whichever of 540 or more local disturbances, swaps of unlike atoms among them, lowered it, and r²SCAN relaxed it to about zero stress. Such a glass can still settle further, and a deposited film can be more porous, less pure or crystalline.", "atoms_in_a_cell": {"N": 28, "Ru": 40, "Ta": 40}, "in_r²SCAN_without_spin": {"density_g_cm3": 13.24, "one_cell's_rough_bulk_modulus_GPa": 230, "states_at_the_Fermi_level_per_eV_and_atom": 0.48, "mean_Bader_charges_e": {"N": -1.59, "Ru": -0.57, "Ta": 1.68}}}, "over_the_voids": {"solution_energy_eV": {"count": 6, "mean": {"r²SCAN": 1.01, "PBEsol": 1.0, "RPBE": 0.96}, "r²SCAN's_range": [0.24, 2.2], "r²SCAN's_standard_error": 0.29, "methods'_agreement_beyond_0.05_eV": {"on_each_member's_sign": {"agree": 6, "disagree": 0}, "on_each_pair's_order": {"agree": 12, "disagree": 2, "too_close_to_tell": 1}}}, "barrier_eV": {"count": 6, "mean": {"r²SCAN": 1.69, "PBEsol": 1.65, "RPBE": 1.58}, "r²SCAN's_range": [3.09], "r²SCAN's_standard_error": 0.37, "methods'_agreement_beyond_0.05_eV": {"on_each_member's_sign": {"agree": 6, "disagree": 0}, "on_each_pair's_order": {"agree": 13, "disagree": 1, "too_close_to_tell": 1}}}, "top_over_the_element_eV": {"count": 6, "mean": {"r²SCAN": 2.7, "PBEsol": 2.66, "RPBE": 2.54}, "r²SCAN's_range": [4.67], "r²SCAN's_standard_error": 0.47, "methods'_agreement_beyond_0.05_eV": {"on_each_member's_sign": {"agree": 6, "disagree": 0}, "on_each_pair's_order": {"agree": 14, "disagree": 1}}}}, "voids": [{"cell": 1, "solution_energy_eV": {"r²SCAN": 0.74, "PBEsol": 0.96, "RPBE": 0.53}, "barrier_eV": {"r²SCAN": 1.61, "PBEsol": 1.73, "RPBE": 1.55}, "top_over_the_element_eV": {"r²SCAN": 2.35, "PBEsol": 2.69, "RPBE": 2.08}, "end_over_start_eV": {"r²SCAN": 1.45, "PBEsol": 1.6, "RPBE": 1.38}, "log10_of_the_hop's_rate_per_s": {"100 °C": {"r²SCAN": -8.8, "PBEsol": -10.5, "RPBE": -8.0, "spread": 2.5}, "400 °C": {"r²SCAN": 1.1, "PBEsol": 0.2, "RPBE": 1.6, "spread": 1.4}}, "host_settled_in_another_run_by_eV": {"r²SCAN": 0.14}, "in_r²SCAN": {"start's_distance_from_the_void_Å": 0.7, "at_the_start": {"neighbours": {"N": {"count": 2, "shortest_Å": 1.94, "mean_Å": 1.98}, "Ru": {"count": 5, "shortest_Å": 2.57, "mean_Å": 2.67}, "Ta": {"count": 4, "shortest_Å": 2.55, "mean_Å": 2.98}}, "charge_e": -0.1, "volume_Å³": 15.9, "moment_μB": 0.0}, "host_atoms_displaced_over_1_Å_at_the_start": {"Ru": 1}, "rise_in_the_cell's_pressure_on_insertion_GPa": 4.56, "estimated_change_at_a_relaxed_volume_eV": {"solution_energy": -0.36, "barrier": -0.03}, "at_the_top": {"neighbours": {"N": {"count": 2, "shortest_Å": 2.04, "mean_Å": 2.27}, "Ru": {"count": 2, "shortest_Å": 2.63, "mean_Å": 2.63}, "Ta": {"count": 5, "shortest_Å": 2.57, "mean_Å": 2.76}}, "charge_e": -0.65, "volume_Å³": 18.4, "moment_μB": 0.0, "cell's_moment_μB": 0.4}, "moving_most_across_the_top": "the guest", "at_the_end": {"neighbours": {"N": {"count": 2, "shortest_Å": 2.02, "mean_Å": 2.09}, "Ru": {"count": 2, "shortest_Å": 2.68, "mean_Å": 2.71}, "Ta": {"count": 6, "shortest_Å": 2.55, "mean_Å": 2.77}}, "charge_e": -0.57, "volume_Å³": 17.7, "moment_μB": 0.0}, "jump_Å": 2.32, "neighbours_left_behind": 6, "other_atoms_that_moved_over_1_Å": ["N 1.5"], "band": [[0.0, 0.0], [0.0, 0.13], [0.1, 0.13], [0.3, 0.1], [0.4, 0.33], [0.5, 0.36], [0.6, 0.47], [0.7, 0.59], [1.3, 1.13], [1.9, 1.63], [2.3, 1.47]], "other_bands'_tops_eV": ["1.63", "1.74 (unfinished)", "1.97 (unfinished)", "2.13 (unfinished)", "3.30 (unfinished)", "3.53 (unfinished)"], "moved_with_spin": false, "rise_in_the_cell's_pressure_from_start_to_top_GPa": 0.2}}, {"cell": 1, "solution_energy_eV": {"r²SCAN": 2.2, "PBEsol": 1.97, "RPBE": 2.0}, "barrier_eV": {"r²SCAN": 2.47, "PBEsol": 2.3, "RPBE": 2.39}, "top_over_the_element_eV": {"r²SCAN": 4.67, "PBEsol": 4.27, "RPBE": 4.39}, "end_over_start_eV": {"r²SCAN": 1.87, "PBEsol": 1.93, "RPBE": 1.65}, "log10_of_the_hop's_rate_per_s": {"100 °C": {"r²SCAN": -20.4, "PBEsol": -18.2, "RPBE": -19.4, "spread": 2.2}, "400 °C": {"r²SCAN": -5.3, "PBEsol": -4.1, "RPBE": -4.7, "spread": 1.2}}, "in_r²SCAN": {"start's_distance_from_the_void_Å": 0.5, "at_the_start": {"neighbours": {"Ru": {"count": 2, "shortest_Å": 3.08, "mean_Å": 3.17}, "Ta": {"count": 8, "shortest_Å": 2.51, "mean_Å": 2.78}}, "charge_e": -1.63, "volume_Å³": 21.1, "moment_μB": 0.0, "atoms_near": "Ta 2.39 -0.33 0.69; Ta -1.08 -2.12 -0.93; Ta 0.90 -0.10 -2.42; Ta -0.71 1.46 2.19; Ta -2.54 0.81 -0.60; N -0.10 2.74 0.78; Ta -2.10 -1.02 1.77; Ta -0.18 2.65 -1.23; N -0.32 -0.69 2.89; Ru 2.30 1.60 -1.30; N -1.58 -0.86 -2.60; N -2.60 1.21 1.42; N 0.66 -2.19 -2.28; Ru 1.92 2.33 1.24; Ta 0.60 -2.48 2.09; N -1.31 -2.83 1.09; N -1.92 1.93 -2.25"}, "host_atoms_displaced_over_1_Å_at_the_start": {"N": 2}, "rise_in_the_cell's_pressure_on_insertion_GPa": 3.01, "estimated_change_at_a_relaxed_volume_eV": {"solution_energy": -0.17, "barrier": -0.01}, "at_the_top": {"neighbours": {"N": {"count": 2, "shortest_Å": 2.09, "mean_Å": 2.16}, "Ru": {"count": 4, "shortest_Å": 2.75, "mean_Å": 2.96}, "Ta": {"count": 6, "shortest_Å": 2.44, "mean_Å": 2.93}}, "charge_e": -0.67, "volume_Å³": 19.6, "moment_μB": 0.0, "atoms_near": "N -1.84 0.22 -0.97; N -0.48 1.34 1.70; Ta 1.24 -1.71 -1.21; Ru 2.61 0.81 -0.33; Ta -2.46 -1.25 0.36; Ta -0.88 2.67 0.27; Ru 1.77 0.67 2.20; Ru 0.84 0.60 -2.88; Ta 1.48 -1.90 1.95; Ru -1.44 1.91 -2.03; Ta -1.48 -0.85 -2.71; Ta -0.68 -0.08 3.16; N -2.41 -0.72 2.25; N -1.81 -2.63 -1.24"}, "moving_most_across_the_top": "Ta, 2.8 Å from the guest", "at_the_end": {"neighbours": {"N": {"count": 2, "shortest_Å": 2.06, "mean_Å": 2.11}, "Ru": {"count": 3, "shortest_Å": 2.75, "mean_Å": 2.79}, "Ta": {"count": 7, "shortest_Å": 2.44, "mean_Å": 3.06}}, "charge_e": -0.55, "volume_Å³": 19.6, "moment_μB": 0.0}, "jump_Å": 2.46, "neighbours_left_behind": 4, "other_atoms_that_moved_over_1_Å": ["Ta 2.3", "N 1.3", "N 1.2"], "band": [[0.0, 0.0], [0.0, 0.03], [0.0, 0.09], [0.4, 0.45], [0.8, 0.77], [1.2, 1.72], [1.6, 2.4], [2.1, 2.59], [2.2, 2.34], [2.3, 2.1], [2.5, 1.89]], "other_bands'_tops_eV": ["1.91 (to no well)", "2.80 (unfinished)", "2.86 (unfinished)", "3.24 (unfinished)", "3.92 (unfinished)"], "moved_with_spin": false, "rise_in_the_cell's_pressure_from_start_to_top_GPa": 0.11}}, {"cell": 2, "barrier_eV": {"RPBE": 0.8}, "end_over_start_eV": {"PBEsol": 0.42}, "log10_of_the_hop's_rate_per_s": {"100 °C": {"r²SCAN": 0.8, "PBEsol": 4.8, "RPBE": 2.1, "spread": 4.0}, "400 °C": {"r²SCAN": 6.4, "PBEsol": 8.7, "RPBE": 7.2, "spread": 2.3}}, "in_r²SCAN": {"start's_distance_from_the_void_Å": 1.8, "at_the_start": {"neighbours": {"N": {"count": 1, "shortest_Å": 2.26, "mean_Å": 2.26}, "Ru": {"count": 1, "shortest_Å": 2.86, "mean_Å": 2.86}, "Ta": {"count": 5, "shortest_Å": 2.48, "mean_Å": 2.63}}, "charge_e": -1.2, "volume_Å³": 23.3, "moment_μB": 0.0}, "host_atoms_displaced_over_1_Å_at_the_start": {"N": 1}, "rise_in_the_cell's_pressure_on_insertion_GPa": 1.1, "estimated_change_at_a_relaxed_volume_eV": {"solution_energy": -0.03, "barrier": 0.02}, "at_the_top": {"neighbours": {"N": {"count": 2, "shortest_Å": 2.27, "mean_Å": 2.34}, "Ru": {"count": 1, "shortest_Å": 2.91, "mean_Å": 2.91}, "Ta": {"count": 6, "shortest_Å": 2.58, "mean_Å": 2.91}}, "charge_e": -0.58, "volume_Å³": 21.4, "moment_μB": 0.0, "atoms_near": "N 0.22 -1.31 1.84; N 0.32 -0.05 -2.39; Ta 0.77 2.42 -0.45; N -1.87 -1.04 -1.62; Ta -0.01 0.61 2.69; Ta 1.72 -1.32 -1.76; Ta -1.55 0.95 -2.18; Ru 2.35 1.21 1.22; Ta 2.26 -1.42 1.20; N 3.02 -0.20 -0.41; N 1.61 -2.77 -0.19; N -0.99 2.83 -1.44; N -1.41 -2.94 0.71; N -2.09 0.16 2.63; Ta -1.78 -1.89 2.42; Ta -1.50 -3.00 -1.24"}, "moving_most_across_the_top": "N, 2.4 Å from the guest", "at_the_end": {"neighbours": {"N": {"count": 2, "shortest_Å": 2.05, "mean_Å": 2.06}, "Ru": {"count": 1, "shortest_Å": 2.86, "mean_Å": 2.86}, "Ta": {"count": 6, "shortest_Å": 2.63, "mean_Å": 2.92}}, "charge_e": -0.28, "volume_Å³": 20.5, "moment_μB": 0.0}, "jump_Å": 1.96, "neighbours_left_behind": 4, "other_atoms_that_moved_over_1_Å": ["N 1.1"], "band": [[0.0, 0.0], [0.2, 0.26], [0.5, 0.55], [1.1, 0.63], [1.7, 0.64], [1.8, 0.67], [1.9], [2.0, 0.59], [2.0, 0.52]], "other_bands'_tops_eV": ["1.32 (unfinished)", "1.81 (unfinished)", "2.32 (unfinished)"], "moved_with_spin": false, "rise_in_the_cell's_pressure_from_start_to_top_GPa": -0.55}}, {"cell": 2, "solution_energy_eV": {"r²SCAN": 1.44, "PBEsol": 1.21, "RPBE": 1.33}, "barrier_eV": {"r²SCAN": 1.0, "PBEsol": 1.1, "RPBE": 0.81}, "top_over_the_element_eV": {"r²SCAN": 2.45, "PBEsol": 2.31, "RPBE": 2.14}, "end_over_start_eV": {"r²SCAN": -0.39, "PBEsol": -0.42, "RPBE": -0.28}, "log10_of_the_hop's_rate_per_s": {"100 °C": {"r²SCAN": -0.7, "PBEsol": -1.9, "RPBE": 2.0, "spread": 3.9}, "400 °C": {"r²SCAN": 5.6, "PBEsol": 4.9, "RPBE": 7.1, "spread": 2.2}}, "in_r²SCAN": {"start's_distance_from_the_void_Å": 2.5, "at_the_start": {"neighbours": {"N": {"count": 2, "shortest_Å": 2.12, "mean_Å": 2.16}, "Ru": {"count": 3, "shortest_Å": 2.67, "mean_Å": 2.86}, "Ta": {"count": 5, "shortest_Å": 2.52, "mean_Å": 2.64}}, "charge_e": -0.65, "volume_Å³": 17.3, "moment_μB": 0.0, "atoms_near": "N 1.91 0.16 0.91; N -0.22 1.75 1.32; Ta 0.20 -2.50 0.21; Ta -2.05 1.53 0.34; Ta 2.27 -0.38 -1.23; Ru -2.43 -0.93 -0.61; Ta 0.68 0.33 2.61; Ta -0.87 0.75 -2.52; N 1.13 0.86 -2.51; N -0.80 2.54 -1.21; Ru -1.63 -1.07 2.20; Ru -0.22 -2.04 -2.16; N 2.40 -2.21 -0.18; N 0.29 -1.76 2.90"}, "host_atoms_displaced_over_1_Å_at_the_start": {}, "rise_in_the_cell's_pressure_on_insertion_GPa": 1.83, "estimated_change_at_a_relaxed_volume_eV": {"solution_energy": -0.07, "barrier": -0.16}, "at_the_top": {"neighbours": {"Ru": {"count": 4, "shortest_Å": 2.39, "mean_Å": 2.75}, "Ta": {"count": 6, "shortest_Å": 2.44, "mean_Å": 2.9}}, "charge_e": -1.35, "volume_Å³": 21.0, "moment_μB": 0.0}, "moving_most_across_the_top": "the guest", "at_the_end": {"neighbours": {"Ru": {"count": 5, "shortest_Å": 2.49, "mean_Å": 2.85}, "Ta": {"count": 4, "shortest_Å": 2.58, "mean_Å": 2.64}}, "charge_e": -1.39, "volume_Å³": 21.7, "moment_μB": 0.0}, "jump_Å": 1.97, "neighbours_left_behind": 4, "other_atoms_that_moved_over_1_Å": ["Ru 1.8", "Ta 1.2"], "band": [[0.0, 0.0], [0.1, 0.06], [0.7, 0.75], [1.2, 1.01], [1.5, 0.95], [1.8, 0.66], [2.0, 0.14], [2.0, -0.2], [2.0, -0.26]], "other_bands'_tops_eV": ["1.09", "1.51", "1.36 (unfinished)", "1.44 (unfinished)"], "moved_with_spin": false, "rise_in_the_cell's_pressure_from_start_to_top_GPa": 1.5}}, {"cell": 3, "took_the_site_of_a_host_atom": "Ru", "solution_energy_eV": {"r²SCAN": 0.24, "PBEsol": 0.54, "RPBE": 0.44}, "barrier_eV": {"r²SCAN": 3.09, "PBEsol": 3.34, "RPBE": 2.85}, "top_over_the_element_eV": {"r²SCAN": 3.33, "PBEsol": 3.88, "RPBE": 3.28}, "end_over_start_eV": {"r²SCAN": 2.99, "PBEsol": 3.22, "RPBE": 2.75}, "log10_of_the_hop's_rate_per_s": {"100 °C": {"r²SCAN": -28.8, "PBEsol": -32.3, "RPBE": -25.5, "spread": 6.8}, "400 °C": {"r²SCAN": -10.0, "PBEsol": -11.9, "RPBE": -8.2, "spread": 3.7}}, "in_r²SCAN": {"start's_distance_from_the_void_Å": 3.3, "at_the_start": {"neighbours": {"N": {"count": 1, "shortest_Å": 2.09, "mean_Å": 2.09}, "Ru": {"count": 3, "shortest_Å": 2.82, "mean_Å": 2.92}, "Ta": {"count": 5, "shortest_Å": 2.63, "mean_Å": 2.8}}, "charge_e": -0.75, "volume_Å³": 20.0, "moment_μB": 0.0, "atoms_near": "N 1.43 1.21 0.94; Ta -1.68 -0.75 1.89; Ta -1.24 1.59 -1.76; Ta -0.29 2.56 1.07; Ta 0.16 -1.27 -2.51; Ru 2.18 -1.69 -0.56; N 0.13 -1.50 2.47; Ru -1.67 -2.19 -0.99; Ru -2.66 1.32 0.48; Ta 0.15 -2.91 0.93; N -1.92 -0.54 -2.32; Ru 0.90 1.07 -3.22"}, "host_atoms_displaced_over_1_Å_at_the_start": {"Ru": 1, "Ta": 1}, "rise_in_the_cell's_pressure_on_insertion_GPa": 2.47, "estimated_change_at_a_relaxed_volume_eV": {"solution_energy": -0.12, "barrier": -0.33}, "at_the_top": {"neighbours": {"N": {"count": 1, "shortest_Å": 2.07, "mean_Å": 2.07}, "Ru": {"count": 4, "shortest_Å": 2.61, "mean_Å": 2.81}, "Ta": {"count": 5, "shortest_Å": 2.61, "mean_Å": 2.85}}, "charge_e": -0.7, "volume_Å³": 20.1, "moment_μB": 0.0}, "moving_most_across_the_top": "Ru, 2.6 Å from the guest", "at_the_end": {"neighbours": {"N": {"count": 1, "shortest_Å": 2.1, "mean_Å": 2.1}, "Ru": {"count": 5, "shortest_Å": 2.73, "mean_Å": 2.88}, "Ta": {"count": 6, "shortest_Å": 2.65, "mean_Å": 3.01}}, "charge_e": -0.73, "volume_Å³": 20.2, "moment_μB": 0.0}, "jump_Å": 2.2, "neighbours_left_behind": 3, "other_atoms_that_moved_over_1_Å": ["Ru 2.0", "Ru 1.5", "N 1.1"], "band": [[0.0, 0.0], [0.3, 0.31], [0.2, 0.37], [0.2, 0.77], [0.2, 1.26], [0.5, 1.59], [0.8, 1.62], [1.0, 1.98], [1.6, 2.66], [1.9, 3.05], [2.2, 2.91]], "other_bands'_tops_eV": ["3.27", "4.01 (unfinished)", "5.25 (unfinished)"], "moved_with_spin": false, "rise_in_the_cell's_pressure_from_start_to_top_GPa": 2.35}}, {"cell": 3, "solution_energy_eV": {"r²SCAN": 0.85, "PBEsol": 0.82, "RPBE": 0.81}, "barrier_eV": {"r²SCAN": 1.1, "PBEsol": 0.85, "RPBE": 1.11}, "top_over_the_element_eV": {"r²SCAN": 1.95, "PBEsol": 1.66, "RPBE": 1.92}, "end_over_start_eV": {"PBEsol": 0.58}, "log10_of_the_hop's_rate_per_s": {"100 °C": {"r²SCAN": -2.0, "PBEsol": 1.5, "RPBE": -2.1, "spread": 3.6}, "400 °C": {"r²SCAN": 4.9, "PBEsol": 6.8, "RPBE": 4.8, "spread": 2.0}}, "in_r²SCAN": {"start's_distance_from_the_void_Å": 0.7, "at_the_start": {"neighbours": {"Ru": {"count": 2, "shortest_Å": 2.52, "mean_Å": 2.55}, "Ta": {"count": 7, "shortest_Å": 2.48, "mean_Å": 2.75}}, "charge_e": -1.57, "volume_Å³": 19.6, "moment_μB": 0.0}, "host_atoms_displaced_over_1_Å_at_the_start": {"N": 1}, "rise_in_the_cell's_pressure_on_insertion_GPa": 2.6, "estimated_change_at_a_relaxed_volume_eV": {"solution_energy": -0.13, "barrier": 0.07}, "at_the_top": {"neighbours": {"N": {"count": 1, "shortest_Å": 2.12, "mean_Å": 2.12}, "Ru": {"count": 2, "shortest_Å": 2.46, "mean_Å": 2.7}, "Ta": {"count": 7, "shortest_Å": 2.55, "mean_Å": 2.81}}, "charge_e": -1.21, "volume_Å³": 19.6, "moment_μB": 0.0, "atoms_near": "N -1.87 0.81 0.60; Ru 0.74 -2.34 -0.08; Ta -0.13 2.27 1.15; Ta 0.05 -0.53 -2.50; Ta 1.94 -0.09 1.69; Ta -2.35 -1.03 -0.74; Ta -1.80 1.98 -1.17; Ru 1.21 1.86 -1.94; N 0.50 1.01 2.82; N -1.90 0.18 -2.43; Ta -1.53 0.42 2.76; Ta 2.91 -0.41 -1.39; Ru 0.15 -2.14 2.65"}, "moving_most_across_the_top": "the guest", "at_the_end": {"neighbours": {"N": {"count": 1, "shortest_Å": 2.06, "mean_Å": 2.06}, "Ru": {"count": 3, "shortest_Å": 2.41, "mean_Å": 2.6}, "Ta": {"count": 6, "shortest_Å": 2.53, "mean_Å": 2.88}}, "charge_e": -0.86, "volume_Å³": 18.6, "moment_μB": 0.0}, "jump_Å": 2.06, "neighbours_left_behind": 3, "other_atoms_that_moved_over_1_Å": ["Ta 1.3", "N 1.2", "N 1.1"], "band": [[0.0, 0.0], [0.0, 0.13], [0.0, 0.47], [0.1, 0.53], [0.4, 0.79], [0.9, 1.18], [2.1, 0.9]], "other_bands'_tops_eV": ["1.29", "1.48", "1.47 (unfinished)"], "moved_with_spin": false, "rise_in_the_cell's_pressure_from_start_to_top_GPa": -0.77}}], "run_times": ["a search for paths on the learned potential PET-MAD-S 1.6 (109 atoms): 4,001 s on 16 vCPUs (AMD EPYC).", "r²SCAN relaxations and elastic bands in our DFT code, for a guest in a void, 14 runs (109 atoms): 54 to 199 s each on one H200.", "searches for saddles and their ends with a learned potential, and not DFT, 7 runs (109 atoms): 31 to 246 s each on one shared H100.", "r²SCAN relaxations and elastic bands in our DFT code, for a guest in a void, 3 runs (109 atoms): 45 to 104 s each on one H100.", "a search for paths on the learned potential PET-MAD-S 1.6, 3 runs (109 atoms): 2,907 to 3,357 s each on 4 vCPUs (AMD EPYC, AMD EPYC 9755).", "searches for lower electronic states, and single points in r²SCAN, PBEsol and RPBE, in our DFT code (109 atoms): 190 s on one H100.", "searches for lower electronic states, and single points in r²SCAN, PBEsol and RPBE, in our DFT code, 5 runs (109 atoms): 151 to 198 s each on one H200.", "r²SCAN relaxation of an element's crystal in our DFT code (1 atoms): 9 s on 8 vCPUs (AMD EPYC).", "PBEsol relaxation of an element's crystal in our DFT code (1 atoms): 7 s on 8 vCPUs (AMD EPYC).", "RPBE relaxation of an element's crystal in our DFT code (1 atoms): 7 s on 8 vCPUs (AMD EPYC).", "searches for lower electronic states, and single points in r²SCAN, PBEsol and RPBE, in our DFT code, 3 runs (108 atoms): 1,904 to 2,541 s each on 16 vCPUs (AMD EPYC, Intel Xeon)."]}